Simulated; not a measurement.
{"formula": "AcPuPO2", "space_group": "Cmcm", "property": "band gap", "method": {"name": "HSE06, without phonons or spin–orbit coupling", "program": "dft", "known_error": "We have no test on such magnets, and in our tests on four magnetic dioxides of actinides HSE06 missed the measured gap by 0.3 eV on average."}, "notes": ["Whether the gap is direct is judged in the zone of the magnetic cell, which is twice as large as the crystal's primitive cell and folds its bands.", "Spin–orbit coupling, which is left out, splits the 5f bands of plutonium, and may change this gap markedly.", "HSE06 with spin–orbit coupling isn't set up here for magnets.", "The remaining notes are on the crystal's structure and ground state.", "A partly filled 5f shell has several states in r²SCAN, and a calculation can end in one that is up to 0.1 eV per atom above the lowest, with another gap and another ranking of the magnetic orders.", "r²SCAN puts the filled 5f levels of plutonium too high and the empty ones too low, so the real gap may be much wider than r²SCAN's, as it was by 1.5 to 2 eV in our tests of three dioxides.", "The ground state's two gaps alone don't show whether spin–orbit coupling has inverted the bands.", "r²SCAN can choose the wrong magnetic order, or give one to a crystal that really has none."], "caution": "The crystal's structure or ground state is in some doubt; see the notes after the results.", "structure": {"cell": {"a": 4.049, "b": 12.373, "c": 7.735}, "sites": [["Ac", "4c", 0, 0.2696, 0.25], ["Pu", "4a", 0, 0, 0], ["P", "4c", 0, 0.5403, 0.25], ["O", "8f", 0, 0.1657, 0.5566]], "relaxed_in": "r²SCAN", "starting_structure": "a calculated one from the Alexandria database"}, "values": {"band_gap_eV": 0.85, "gap_type": "direct", "least_direct_gap_eV": 0.85, "band_gap_with_spin_orbit_eV": null}, "ground_state": {"method": "r²SCAN", "program": "dft", "energy_above_hull_meV_per_atom": 23, "band_gap_eV": 0.43, "band_gap_with_spin_orbit_eV": 0.2, "magnetic_order": "antiferromagnetic"}, "notes_on_the_results": {"notes": ["The remaining notes are on the crystal's structure and ground state.", "The ground state's moments on plutonium are the spins alone, without the orbital moments that spin–orbit coupling brings. The real moments on plutonium, and their order, may be quite different, or they may vanish."]}, "run_times": {"this_property": ["HSE06 single point with band energies, 2 runs (20 atoms, 12 k-points, bands at 6 k-points, spin-polarised): 5.6 to 12 min each on 32 vCPUs.", "PBEsol+U single point, 2 runs (20 atoms, 6 k-points, spin-polarised): 30 to 35 s each on 4 vCPUs (Intel Xeon).", "PBEsol+U search for the lowest filling of the orbitals (20 atoms, 6 k-points, spin-polarised, light settings): 4.5 min on 4 vCPUs (Intel Xeon).", "Together these used 9.7 vCPU-hours."]}}